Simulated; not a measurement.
{"formula": "ZrW2", "space_group": "Fd-3m", "property": "surface energy and work function", "of": {"face": "(1 0 0)", "termination": "half a plane of W, with Zr at 0.95 Å beneath it as cut"}, "method": {"name": "r²SCAN on a slab", "program": "dft", "known_error": "In our r²SCAN tests, work functions were 0.2 eV too low on average and up to 0.7 (37 faces of 16 crystals), and five elements' mean surface energies within 21% of measurement; compounds' are untested."}, "notes": ["The surface stress is rough: in our test on one face of a metal, it went from 0.8 to 1.9 N/m with the mesh and the thickness.", "The cut leaves half of one plane on each side, and a face that ends in a whole plane can have very different values.", "The cut breaks 34.3 Zr–W (3.16 Å), 13.7 W–W (2.70 Å) and 6.9 Zr–Zr (3.30 Å) bonds per nm², for the two new faces together.", "The slab is bare and stoichiometric. A learned potential (PET-OMat) chose its cut and starting positions, from which r²SCAN relaxed it. A reconstruction may have been missed, and no other thickness was tried.", "The values leave out spin–orbit coupling."], "caution": "The crystal's structure or ground state is in some doubt; see the notes after the results.", "structure": {"origin_choice": 2, "cell": {"a": 7.632}, "sites": [["Zr", "8a", 0.125, 0.125, 0.125], ["W", "16d", 0.5, 0.5, 0.5]], "relaxed_in": "r²SCAN", "starting_structure": "a measured one from the Crystallography Open Database", "slab": {"atoms": 48, "thickness_A": 15.3, "surface_cell": {"a": 5.4, "b": 10.79, "gamma": 90.0}}}, "values": {"surface_energy_J_per_m2": 3.26, "work_function_eV": 3.94, "tensile_surface_stress_averaged_over_directions_N_per_m": 3.0, "outer_atoms_move_out_from_slab_middle_A": {"W": -0.21}}, "ground_state": {"method": "r²SCAN", "program": "dft", "energy_above_hull_meV_per_atom": 0, "magnetic_order": "none"}, "notes_on_the_results": {"notes": ["Another cut of this face gives 3.34 J/m², as the mean of its two sides.", "The remaining notes are on the crystal's structure and ground state.", "Learned potentials relaxed some other structures of this formula and put them higher, and DFT didn't calculate them, so one may still be lower."]}, "run_times": {"this_property": ["The learned potential PET-OMat, first guess at the structure, which DFT may not use (6 atoms): 8 s on 4 vCPUs (Intel Xeon).", "The learned potential PET-OMat, screening and relaxations of candidate slabs, 4 runs (at most 112 atoms): from 29 s (1 face) to 2.5 min (7 faces) on 16 vCPUs, summing to 4.9 min.", "r²SCAN relaxation in a fixed cell, 5 runs (cell with vacuum): from 37 s (24 atoms, 49 k-points, 7 steps) to 3.0 min (60 atoms, 20 k-points, 6 steps) on 16 vCPUs (AMD EPYC), summing to 7.0 min.", "r²SCAN relaxation in a fixed cell (30 atoms, 35 k-points, cell with vacuum, 6 steps): 5 s on one H100 GPU.", "r²SCAN single point, 7 runs: from 30 s (24 atoms, 121 k-points, cell with vacuum) to 4.3 min (60 atoms, 48 k-points, cell with vacuum) on 16 vCPUs (AMD EPYC), summing to 9.8 min.", "r²SCAN single point, 5 runs: from 27 s (6 atoms, 1,815 k-points) to 3.7 min (12 atoms, 990 k-points) on 4 vCPUs, summing to 9.2 min.", "Together these used 6.4 vCPU-hours and 5 s of an H100.", "These runs were for 6 cuts of its faces together."]}}